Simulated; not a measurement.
{"formula": "AgH3F6", "space_group": "P-1", "property": "refractive index and optical absorption", "method": {"name": "r²SCAN+rVV10 by independent particles, moved to HSE06's gap, without excitons, local fields, phonons or spin–orbit coupling", "program": "dft", "known_error": "In our tests on 54 crystals with direct gaps over 1.2 eV, it missed the refractive index measured below the gap by 3% on average, while Abbe numbers were about a quarter too high, and absorption near the edge was often only half the measured."}, "notes": ["The onsets share the error of HSE06's gap. In our one test on a compound with trivalent Cu, Ag or Au, the mixed-valent AgO, HSE06's gap was a few tenths of an eV narrower than the measured one, though it often overstates other metals' gaps between d levels.", "Coordinates of k are in the reciprocal axes of the conventional cell.", "The remaining notes are on the crystal's structure and ground state.", "In our tests on oxides and fluorides of Cu or Ag that is beyond divalent, the gap in r²SCAN+rVV10 was typically 45 to 65% narrower than HSE06's, which may itself be too wide."], "caution": "Some of these results are doubtful; see the notes after them.", "structure": {"cell": {"a": 5.137, "b": 5.836, "c": 7.273, "alpha": 95.41, "beta": 98.79, "gamma": 98.04}, "sites": [["Ag", "1a", 0, 0, 0], ["Ag", "1e", -0.5, -0.5, 0], ["H", "2i", -0.0068, 0.5058, 0.3069], ["H", "2i", 0.2553, 1.0047, 0.6185], ["H", "2i", 0.7514, 0.7377, 0.5803], ["F", "2i", 0.2837, 0.4228, 0.7588], ["F", "2i", 0.2091, -0.0829, 0.717], ["F", "2i", 0.1525, 0.7304, 0.0541], ["F", "2i", 0.173, 0.4944, 0.3608], ["F", "2i", 0.3102, 0.1186, 0.4437], ["F", "2i", 0.3572, 0.1986, 0.0795]], "relaxed_in": "r²SCAN+rVV10", "starting_structure": "a calculated one from the Alexandria database"}, "values": {"refractive_index_at_long_wavelengths": 1.78, "electronic_permittivity": 3.16, "refractive_index_at_589_nm": 1.97, "refractive_index_at_589_nm_by_polarisation": {"at 11° from c": 1.63, "at 39° from a": 1.94, "at 29° from b": 2.28}, "birefringence_at_long_wavelengths": 0.398, "birefringence_at_589_nm": 0.646, "abbe_number": null, "onset_of_direct_absorption_at_1_per_μm_eV": 2.32, "onset_above_band_gap_eV": 0.02, "onset_of_direct_absorption_at_10_per_μm_eV": 2.77, "direct_absorption_at_589_nm_per_μm": 0, "efficiency_of_an_ideal_solar_cell_0.5_μm_thick_by_direct_absorption_percent": 15.7}, "ground_state": {"method": "r²SCAN+rVV10", "program": "dft", "energy_above_hull_meV_per_atom": 27, "magnetic_order": "none"}, "notes_on_the_results": {"notes": ["Every transition is moved up by 1.40 eV, which makes the least direct gap 2.30 eV, as in HSE06. That is also its band gap, to within 0.02 eV.", "The transition across r²SCAN+rVV10's least direct gap, at the zone-boundary point k = (−0.5, 0.5, 0.5), is forbidden or nearly so: its Kane energy 2|p|²/m is under 0.01 eV. No transition at that point up to 3.0 eV higher has a mean Kane energy of 1 eV.", "Some polarisation reaches 1 per μm at 2.30 eV, and at 3.15 eV all of them do, a spread of 0.85 eV. The first polarisation lies at 33° from b and the last nearly perpendicular to the ab plane, 89° apart.", "Up to 9 eV, the mean ε₂, smoothed by 0.1 eV, has peaks of 2.5 at 3.4 eV, 3.2 at 5.4 eV and 1.6 at 6.1 eV.", "The mean index rises by 0.1649 from 656 to 486 nm, for an Abbe number of 5.9, which doesn't count, since the crystal absorbs at or near those wavelengths.", "Sunlight (AM1.5G) offers 9.1 mA/cm² above the band gap of 2.29 eV, of which a film 500 nm thick on a mirror, with no reflection at its front, absorbs 8.6. With only the radiative loss of a perfect absorber with that gap, a film's efficiency would be 15.7%. That is as uncertain as the absorption near the edge.", "The shift exceeds the gap that it corrects, so the strength of the absorption near the edge is uncertain. Local fields would lower the index and the absorption most for light polarised perpendicular to its layers. In our tests on four layered semiconductors, that index less the one within the layers was 0.2 to 0.6 too high, so a large birefringence may be half the real one, and a small one many times too small or of the wrong sign.", "In hindsight, the test on AgO probably shows no error of HSE06's."]}, "run_times": {"this_property": ["HSE06 single point with band energies (20 atoms, 80 k-points, bands at 5 k-points): 50 s on 16 vCPUs (Intel Xeon).", "r²SCAN+rVV10 single point with independent-particle optics (20 atoms, 168 k-points, 84-point k-mesh for the optics, 115 bands, k·p interpolation between the k-points): 51 s on 16 vCPUs (Intel Xeon).", "r²SCAN+rVV10 single point with independent-particle optics (20 atoms, 168 k-points, 1 k-point for the optics, 25 empty bands): 25 s on 16 vCPUs (Intel Xeon).", "Together these used 34 vCPU-minutes."]}}